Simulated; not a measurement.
{"formula": "SrCu2Ga3", "space_group": "Cmcm", "property": "orbital make-up of the electronic states", "method": {"name": "r²SCAN, with Löwdin's projections of the states", "program": "our DFT code", "known_error": "In our tests on 61 crystals, our DFT code and VASP agreed within 0.05 eV on a centre and 1 point on a share nine times in ten, but another choice of orbitals often changes a share by 10 to 60% of itself, and typically moves a centre by 0.1 eV, or by 0.3 for an early metal's d and 0.7 for a metal's p."}, "notes": ["Our DFT code projects the states on free atoms' orbitals, made orthogonal by Löwdin's method, and our own script averages over energy, so counts and shares are approximate.", "A shell's centre is the mean energy of the middle 80% of its filled states, over all its element's atoms, and its marks are the means around their 10% and 90% points. Its count includes its share of the bonds, so a formally empty shell has one too.", "Energies are from the Fermi level, and states are counted down to −12 eV, or −17 for Ga 4s and Ga 4p. A shell may have gaps between its marks, so its centre is a mean and needn't be a level. Weight in a distant band can pull a mark far out, and the centre too.", "Densities of states are of both spins, and are converged to about 5%, except beside narrow peaks and in dips. Those at the Fermi level are averaged over about 0.1 eV, so beside a steep edge they take in its tail.", "The rest of the states lies in shells that aren't named, such as most elements' outer s, or in no orbital, as between the atoms. Most metals' empty p shells aren't projected on, so their neighbours' counts and shares take in part of that weight.", "The empty d shell of Sr is projected on for the shares, and not for the counts.", "The d shell of Sr is wide enough to take in part of the neighbours' states, so its weight at the Fermi level can be too high."], "values": {"filled_shells": {"Cu 3d": {"electrons_per_atom": 9.7, "centre_eV": -3.64, "lower_mark_eV": -4.6, "upper_mark_eV": -2.6}, "Ga 4s": {"electrons_per_atom": 1.2, "centre_eV": -6.95, "lower_mark_eV": -9.8, "upper_mark_eV": -2.3}, "Ga 4p": {"electrons_per_atom": 2.6, "centre_eV": -3.32, "lower_mark_eV": -7.7, "upper_mark_eV": -0.8}}, "states_at_the_fermi_level_per_eV_per_atom": 0.18, "mean_states_per_eV_per_atom_in_ranges_from_the_fermi_level": {"−1.5 to 0 eV": 0.34, "−0.3 to 0 eV": 0.17, "0 to 0.3 eV": 0.21, "0 to 1.5 eV": 0.31}, "shares_at_the_fermi_level_percent": {"Ga 4p": 52, "Sr 4d": 25, "Cu 3d": 12, "Ga 4s": 4, "the rest": 7}, "states_at_the_fermi_level_per_eV_per_atom_of_its_element": {"Sr 4d": 0.28, "Cu 3d": 0.063, "Ga 4s": 0.016, "Ga 4p": 0.19}}, "structure": {"cell": {"a": 10.346, "b": 8.117, "c": 5.102}, "sites": [["Sr", "4c", 0, 0.1667, 0.25], ["Cu", "8e", 0.2928, 0, 0], ["Ga", "4c", 0, 0.5727, 0.25], ["Ga", "8g", 0.1923, 0.7751, 0.25]], "relaxed_in": "r²SCAN", "starting_structure": "a calculated one from the Open Quantum Materials Database"}, "ground_state": {"method": "r²SCAN", "program": "our DFT code", "energy_above_hull_meV_per_atom": 0, "magnetic_order": "none"}, "notes_on_the_results": {"notes": ["Within 1.5 eV of the Fermi level the density of states, per eV and atom and averaged over about 0.1 eV, is highest (0.53) at +1.45 eV. Within 1.5 eV of the Fermi level it is lowest (0.16) at −0.10 eV."]}, "run_times": {"this_property": ["Our DFT code, r²SCAN single point with density of states, 2 runs (12 atoms, 252 k-points, 1,573-point k-mesh for the density of states): 31 to 38 s each on 16 vCPUs (AMD EPYC).", "Of these, the runs added for the analysis of the shells (methods run: r²SCAN) used 8.3 vCPU-minutes.", "Of these, the runs added for the analysis of the Fermi level (methods run: r²SCAN) used 10 vCPU-minutes.", "A calculation may also rest on runs that weren't added for it."]}}